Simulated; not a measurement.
{"formula": "Ce2BiSbSe2", "space_group": "P-4m2", "property": "magnetic ground state among collinear orders", "method": {"name": "r²SCAN+rVV10", "program": "dft", "known_error": "On compounds of Ce, Yb and the actinides in our tests, it told rightly whether a magnet has a net moment or is an antiferromagnet in 29 of 41, and gave moments to 30 of 43 that have no magnetic order. Its competing phases and elements may have used any of our builds. Put on one zero, their energies agreed within 0.13 meV per atom in nine of ten, but about one magnetic run in fifty ended in another state."}, "notes": ["The moments are spins alone, and a site's is that within a sphere whose radius is about 0.4 of its atom's shortest bond.", "The values with spin–orbit coupling rest on a further run, with no atom moved and the spins started along c. All the others leave it out. A small change in Ce's spin doesn't show that the coupling matters little.", "r²SCAN leaves the 4f electron of trivalent Ce at the Fermi level, which can make an insulator a metal. A partly filled 4f shell has several states in r²SCAN, and a calculation can end in one that is up to 0.1 eV per atom above the lowest.", "r²SCAN+rVV10 can give a metal moments that are too large, or that the real one lacks, and can choose the wrong order.", "The moment on Ce is the spin alone, without the orbital moment, which opposes the spin and is usually larger."], "caution": "Some of these results are doubtful; see the notes after them.", "structure": {"cell": {"a": 4.278, "c": 9.119}, "sites": [["Ce", "2g", 0, 0.5, 0.3015], ["Bi", "1a", 0, 0, 0], ["Sb", "1b", 0.5, 0.5, 0], ["Se", "2g", 0, 0.5, 0.6308]], "relaxed_in": "r²SCAN+rVV10", "starting_structure": "a calculated one from the Open Quantum Materials Database"}, "values": {"magnetic_order": "antiferromagnetic", "kind_of_order_is_decided_in_this_method": false, "net_moment_μB_per_formula_unit": 0.0, "site_moments_μB": {"Ce": [1.0, -1.0]}, "with_spin_orbit": {"sizes_of_spin_moments_μB": {"Ce": 0.99}}, "without_it_on_the_same_k_points": {"sizes_of_spin_moments_μB": {"Ce": 1.0}}, "list_of_orders": [{"order": "the ground state's order (spins opposed in half of the Ce–Ce pairs at 4.27 Å, half at 4.71 Å, all at 6.05 Å and half at 6.25 Å)", "energy_meV_per_magnetic_atom": -116}, {"order": "spins opposed in all of the Ce–Ce pairs at 4.27 Å, half at 4.71 Å, none at 6.05 Å and half at 6.25 Å", "energy_meV_per_magnetic_atom": -105}, {"order": "spins opposed in none of the Ce–Ce pairs at 4.27 Å, all at 4.71 Å, none at 6.05 Å and all at 6.25 Å", "energy_meV_per_magnetic_atom": -33}, {"order": "spins opposed in none of the Ce–Ce pairs at 4.27 Å, all at 4.71 Å, none at 6.05 Å and none at 6.25 Å", "energy_meV_per_magnetic_atom": -8.8}, {"order": "parallel spins", "energy_meV_per_magnetic_atom": 0}]}, "ground_state": {"method": "r²SCAN+rVV10", "program": "dft", "energy_above_hull_meV_per_atom": 0}, "notes_on_the_results": {"notes": ["By their coarse meshes of k-points, the list's energies can be several meV off.", "The magnetic order is undecided, since the states that were compared may fill their orbitals differently. The values are for the one that ends lowest. Spins are opposed in half of the Ce–Ce pairs at 4.28 Å and in half at 4.72 Å. The pairs that Se bridges at over 140° are Ce–Se–Ce at 6.05 Å (157°), all opposed.", "This is the lowest state found from eight collinear starts. The list's distances and energies, per Ce, are from rougher runs with fewer k-points, on the structure relaxed from parallel spins. With the two compared states relaxed and with the full k-points, this state lies 113 meV per Ce below parallel spins. The list leaves out further states, from −3.5 up.", "In our runs on such 4f spins, the parallel order and the best opposed one mostly lie within a few meV, so a difference this large probably comes from another filling of the 4f orbitals. So the order is in doubt.", "The ground state's bands, in r²SCAN+rVV10, touch or overlap only slightly, and that functional can close a real gap.", "Spin–orbit coupling takes the ground state's density of states at the Fermi level from 0.18 to 0.04 per eV per atom."]}}